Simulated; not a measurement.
{"formula": "In2ZrSe3", "space_group": "P2_1/m", "property": "band gap", "method": {"name": "HSE06, without phonons or spin–orbit coupling, but for the values that name the coupling", "program": "dft", "known_error": "In our tests on 27 semiconductors to which it gave under 1 eV, HSE06 missed the measured gap by 0.2 eV on average."}, "notes": ["HSE06's band edges were sought on its k-mesh, at points where the ground state's bands lie at or near their edges, and where its own levels pointed to a narrower gap. So a place that symmetry doesn't fix is usually taken from those bands, and is only rough.", "The change that spin–orbit coupling makes to the gap is from HSE06 made self-consistent with it.", "Coordinates of k are in the reciprocal axes of the conventional cell."], "caution": "The crystal's structure or ground state is in some doubt; see the notes after the results.", "structure": {"cell": {"a": 9.167, "b": 3.855, "c": 9.342, "beta": 99.78}, "sites": [["In", "2e", -0.0014, 0.25, 0.1819], ["In", "2e", 0.7485, 0.25, 0.5551], ["Zr", "2e", 0.4033, 0.25, 0.8272], ["Se", "2e", 0.1455, 0.25, 0.6555], ["Se", "2e", 0.4944, 0.25, 0.3283], ["Se", "2e", 0.6834, 0.25, -0.0011]], "relaxed_in": "r²SCAN+rVV10", "starting_structure": "a calculated one, made by putting other elements into a structure from the Materials Project or the Crystallography Open Database and relaxing it with the learned potential PET-OMat"}, "values": {"band_gap_eV": 0.37, "gap_type": "indirect", "valence_top_at": "near k = (0.3, 0.01, −0.52)", "conduction_bottom_at": "near k = (0.45, 0.47, −0.45)", "least_direct_gap_eV": 0.47, "least_direct_gap_at": "near k = (0.32, 0, −0.52)", "band_gap_with_spin_orbit_eV": 0.35, "least_direct_gap_with_spin_orbit_eV": 0.46}, "ground_state": {"method": "r²SCAN+rVV10", "program": "dft", "energy_above_hull_meV_per_atom": 39, "band_gap_eV": 0.22, "magnetic_order": "none"}, "notes_on_the_results": {"notes": ["The remaining notes are on the crystal's structure and ground state.", "The crystal's relaxation moved far from the starting structure."]}, "run_times": {"this_property": ["HSE06 single point with band energies, 6 runs (12 atoms): from 33 s (18 k-points, bands at 11 k-points) to 47 s (48 k-points, bands at 11 k-points) on 16 vCPUs (AMD EPYC), summing to 4.1 min.", "r²SCAN+SOC single point with band energies (12 atoms, 48 k-points, with a search for the band edges over many further k-points): 17 s on 16 vCPUs (AMD EPYC).", "HSE06+SOC single point with band energies (12 atoms, 18 k-points, bands at 5 k-points): 1.7 min on 32 vCPUs (AMD EPYC).", "HSE06+SOC single point with band energies, 2 runs (12 atoms, 18 k-points): 3.2 min (bands at 11 k-points) and 3.2 min (bands at 10 k-points) on 32 vCPUs (AMD EPYC).", "r²SCAN single point, 2 runs (12 atoms): 10 s (30 k-points) and 34 s (120 k-points) on 4 vCPUs (Intel Xeon).", "r²SCAN single point with band energies (12 atoms, 72 k-points, bands at 136 k-points): 19 s on 16 vCPUs (AMD EPYC).", "r²SCAN single point with band energies, 2 runs (12 atoms, 72 k-points): 16 s (bands at 41 k-points) and 63 s (bands at 60 k-points) on 4 vCPUs.", "Together these used 5.7 vCPU-hours."]}}